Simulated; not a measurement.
{"formula": "Ba2FeInO5", "space_group": "Cmc2_1", "property": "altermagnetism and spin splitting", "method": {"name": "r²SCAN+U (U = 2.5 eV on Fe)", "program": "dft", "known_error": "Its classing of a given order agreed with a second analysis for all 137 antiferromagnets in our tests, so it is as sure as the calculated order and structure."}, "notes": ["The remaining notes are on the crystal's structure and ground state.", "In our tests on oxides, the gap in r²SCAN with a U missed measured ones by 0.5 eV on average, and was about as often too wide as too narrow.", "r²SCAN+U can choose the wrong magnetic order, or give one to a crystal that really has none."], "values": {"is_altermagnet": false, "largest_spin_moment_within_a_sphere_μB": 3.67, "best_other_order_less_best_altermagnet_meV_per_magnetic_atom": -75}, "structure": {"cell": {"a": 3.465, "b": 15.149, "c": 10.933}, "sites": [["Ba", "4a", 0, 0.1122, 0], ["Ba", "4a", 0, 0.1321, 0.3658], ["Fe", "4a", 0, 0.4435, 0.2332], ["In", "4a", 0, 0.212, 0.6562], ["O", "4a", 0, 0.0532, 0.6568], ["O", "4a", 0, 0.2914, 0.0313], ["O", "4a", 0, 0.3209, 0.2872], ["O", "4a", 0, 0.349, 0.678], ["O", "4a", 0, 0.4981, 0.3827]], "relaxed_in": "r²SCAN+U (U = 2.5 eV on Fe)", "starting_structure": "a calculated one from the Alexandria database"}, "ground_state": {"method": "r²SCAN+U", "program": "dft", "energy_above_hull_meV_per_atom": 89, "magnetic_order": "antiferromagnetic"}, "notes_on_the_results": {"notes": ["In the calculated order, spins are opposed in all of the Fe–Fe pairs at 3.46 Å. The real crystal's pattern can be another.", "It isn't an altermagnet, since a translation takes one spin's atoms to the other's, which makes the two spins' bands the same at every k-point. Of the orders that were searched, the best altermagnet lies 75 meV per Fe higher. That compares the best order of each sort on the structure and k-points of the search's rougher runs, and so leaves out what each gains by relaxing.", "The remaining notes are on the crystal's structure and ground state.", "The crystal lies 89 meV per atom above another structure of this formula, one built by analogy with a form of Ba₂InGaO₅, in space group Ima2."]}}